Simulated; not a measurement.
{"formula": "Ta3N5", "space_group": "Cmcm", "property": "the phonon spectrum, its stability, and the vibrational entropy and zero-point energy", "method": {"name": "harmonic phonons, starting from the crystal as relaxed in r²SCAN", "program": "dft", "settings": {"functional": "PBEsol"}, "run_in": "PBEsol", "as_run": ["The crystal was first relaxed again in that method, from 12.78 to 12.67 Å³ per atom.", "The LO–TO splitting is from Born charges and ε∞ found by perturbation theory with PBEsol."], "by_quantity": ["standard entropy: PBEsol, harmonic, at 298 K, on the crystal relaxed again in that", "heat capacity: PBEsol, harmonic, at constant volume, at 298 K, on the crystal relaxed again in that", "highest phonon at Γ without LO–TO splitting: PBEsol, harmonic, on the crystal relaxed again in that"], "in_general": "Force constants come from frozen waves, after relaxing the crystal again if the functional is another, and the LO–TO splitting from Born charges. Anharmonicity is left out, so a structure that heat keeps stable can have imaginary modes. Soft modes depend strongly on the cell, and therefore on the functional. Nine in ten simple crystals' entropies lie within 6% of measured ones (76 tests; CRC Handbook; Robie and Hemingway, 1995). The DFT code gives the forces and Born charges. Our own scripts find the force constants and frequencies at the calculated wavevectors. phonopy interpolates between them, and the scripts sum over its modes."}, "notes": ["Harmonic phonons with PBEsol, by frozen waves at 6 distinct wavevectors, interpolated by phonopy from a superlattice that is at least 7 Å across. The crystal was first relaxed again in that method, from 12.78 to 12.67 Å³ per atom. The LO–TO splitting is from Born charges and ε∞ found by perturbation theory with PBEsol.", "Dispersion: every mode's frequency in cm⁻¹ along three lines from Γ, in the reciprocal axes of the conventional cell, up to the wave that doubles the primitive cell. A point with * is interpolated. At ζ = 0 the modes have the field of a long wave along that line. On a superlattice under 10 Å across, a low mode with * can be off by half or more, as one was in HfVGe."], "caution": "Some of these results are doubtful; see the notes after them.", "values": {"has_no_imaginary_phonon_by_PBEsol": true, "lowest_optical_phonon_at_Γ_(negative_if_imaginary)_by_PBEsol_in_cm⁻¹": 84, "highest_phonon_at_Γ_without_the_LO_shift_by_PBEsol_in_cm⁻¹": 884, "lowest_phonon_among_the_waves_that_double_the_cell_(negative_if_imaginary)_by_PBEsol_in_cm⁻¹": 52, "most_imaginary_phonon_(negative_or_0_if_there_is_none)_by_PBEsol_in_cm⁻¹": 0, "top_of_the_phonon_spectrum_by_PBEsol_in_cm⁻¹": 935, "mean_phonon_frequency_by_PBEsol_in_cm⁻¹": 396, "ratio_of_the_lowest_phonon_gap's_upper_edge_to_its_lower_(1_if_there_is_no_gap)_by_PBEsol": 1, "zero-point_energy_by_PBEsol_in_meV_per_atom": 73.6, "vibrational_entropy_at_298_K_by_PBEsol_in_J/(K·mol_of_atoms)": 19.2, "harmonic_heat_capacity_at_298_K_by_PBEsol_in_J/(K·mol_of_atoms)": 18.1}, "structure": {"cell": {"a": 3.873, "b": 10.261, "c": 10.296}, "sites": [["Ta", "4c", 0, 0.1968, 0.25], ["Ta", "8f", 0, 0.1333, 0.56], ["N", "4c", 0, 0.763, 0.25], ["N", "8f", 0, 0.047, 0.1188], ["N", "8f", 0, 0.3079, 0.0741]], "relaxed_in": "r²SCAN", "starting_structure": "a measured one from the Crystallography Open Database"}, "notes_on_the_results": {"notes": ["Structure in PBEsol: {\"group\": \"Cmcm\", \"cell\": {\"a\": 3.878, \"b\": 10.215, \"c\": 10.237}, \"sites\": [[\"Ta\", \"4c\", 0, 0.1987, 0.25], [\"Ta\", \"8f\", 0, 0.1337, 0.5593], [\"N\", \"4c\", 0, 0.7642, 0.25], [\"N\", \"8f\", 0, 0.047, 0.1199], [\"N\", \"8f\", 0, 0.3087, 0.0733]]} Neighbours: Ta1 has 6 N (2 at 2.04, 2 at 2.05 and 2 at 2.13 Å) and 6 Ta at 3.24 Å. Ta2 has 6 N at 1.95 to 2.24 Å and 6 Ta (1 at 2.99, 3 at 3.24 and 2 at 3.30 Å). N1 has 4 Ta (2 at 2.05 and 2 at 2.21 Å). N2 has 3 Ta (1 at 1.95 and 2 at 2.04 Å). N3 has 4 Ta (2 at 2.03, 1 at 2.13 and 1 at 2.24 Å).", "Stability: no mode is imaginary at the wavevectors that were calculated. Between them the interpolation dips to 17i cm⁻¹ in a few modes, which is probably its own error.", "At Γ the optical modes are at 84, 86, 90, 98, 106, 118, 119, 124, 138, 156, 168, 173, 182, 198, 229, 237, 266, 268, 277, 289, 324, 333, 392, 398, 469, 469, 496, 509, 514, 517, 542, 544, 549, 579, 588, 598, 606, 679, 684, 695, 732, 772, 841, 851 and 884 cm⁻¹. That is without the field of a longitudinal wave, with which the highest is 935 cm⁻¹. No mode elsewhere is higher.", "On the zone's boundary, where a wave doubles the cell, the lowest mode at each point is 52 cm⁻¹ at q = (0, 0, 1/2), 53 cm⁻¹ at q = (1, 0, 0) ≡ (0, 1, 0), 72 cm⁻¹ at q = (1, 0, 1/2) ≡ (0, 1, 1/2), 85 cm⁻¹ at q = (1/2, 1/2, 0) and 95 cm⁻¹ at q = (1/2, 1/2, 1/2). The softest has 91% of its kinetic energy on Ta, and moves the atoms mostly along a. Here q is in the reciprocal axes of the conventional cell. After ≡ comes the shortest equivalent wavevector.", "The spectrum has no gap wider than 6 cm⁻¹.", "The mean frequency is 396 cm⁻¹. By element it is 164 for Ta and 535 for N. At 298 K the root-mean-square displacement along one axis, averaged over all directions, is 0.064 Å for Ta and 0.078 Å for N. No displacement here counts as a value, and each may be far off, since they rest on the longest waves, which the interpolation makes too soft.", "The zero-point energy is 73.6 meV per atom, and the vibrational free energy, with it, is 46 meV per atom at 298 K, −38 at 600 K and −204 at 1000 K. At 298 K the entropy is 19.2 and the heat capacity at constant volume 18.1 J/(K·mol of atoms), which is 72% of 3R. These leave out anharmonicity and thermal expansion.", "Along (ζ, 0, 0), ζ = 0: 0 (×3), 84, 86, 90, 98, 106, 118, 119, 124, 138, 156, 168, 173, 182, 198, 229, 237, 266, 268, 277, 301, 324, 333, 392, 398, 469, 496, 509, 514, 517, 542, 544, 549, 578, 588, 598, 606, 678, 679, 695, 732, 772, 815, 841, 851, 884; ζ = 1/2*: 85, 95, 101, 101, 110, 118, 121, 126, 153, 165, 175, 184, 193, 199, 230, 235, 236, 254, 260, 263, 293, 299, 316, 357, 374, 411, 420, 421, 428, 448, 454, 459, 475, 487, 541, 567, 590, 590, 704, 706, 742, 767, 822, 846, 864, 882, 896, 911; ζ = 1: 52, 81, 88, 94, 95, 96, 104, 106, 107, 108, 114, 129, 164, 173, 179, 199, 199, 220, 221, 229, 271, 302, 315, 357, 362, 385, 467, 468, 468, 475, 487, 509, 532, 542, 568, 577, 588, 592, 598, 629, 652, 684, 692, 729, 805, 820, 907, 928.", "Along (0, ζ, 0), ζ = 0: 0 (×3), 84, 86, 90, 98, 106, 118, 119, 124, 138, 157, 168, 173, 182, 198, 229, 237, 266, 268, 277, 289, 333, 378, 398, 465, 469, 469, 496, 514, 517, 542, 544, 549, 578, 588, 598, 606, 614, 683, 684, 695, 732, 772, 851, 884, 935; ζ = 1/2*: 34, 51, 88, 91, 94, 95, 97, 108, 113, 114, 119, 123, 161, 171, 176, 184, 190, 228, 234, 247, 269, 296, 299, 364, 368, 381, 461, 462, 468, 497, 499, 512, 523, 543, 576, 579, 580, 588, 604, 625, 665, 684, 694, 731, 790, 836, 899, 931; ζ = 1: 52, 81, 88, 94, 95, 96, 104, 106, 107, 108, 114, 129, 164, 173, 179, 199, 199, 220, 221, 229, 271, 302, 315, 357, 362, 385, 467, 468, 468, 475, 487, 509, 532, 542, 568, 577, 588, 592, 598, 629, 652, 684, 692, 729, 805, 820, 907, 928.", "Along (0, 0, ζ), ζ = 0: 0 (×3), 84, 86, 96, 98, 106, 118, 119, 124, 138, 156, 168, 173, 182, 204, 229, 237, 266, 268, 289, 307, 324, 392, 398, 469, 469, 496, 504, 509, 514, 517, 544, 549, 571, 588, 598, 606, 642, 679, 684, 695, 732, 809, 841, 851, 884; ζ = 1/4*: 28, 28, 51, 71, 79, 95, 103, 111, 121, 122, 124, 134, 136, 162, 183, 190, 203, 226, 237, 262, 274, 288, 310, 321, 393, 397, 473, 477, 490, 508, 509, 516, 518, 525, 551, 568, 596, 604, 607, 650, 665, 675, 709, 729, 812, 831, 861, 881; ζ = 1/2: 52 (×2), 55 (×2), 97 (×2), 103 (×2), 118 (×2), 123 (×2), 145 (×2), 199 (×2), 204 (×2), 251 (×2), 283 (×2), 315 (×2), 394 (×2), 481 (×2), 497 (×2), 509 (×2), 519 (×2), 558 (×2), 598 (×2), 638 (×2), 663 (×2), 721 (×2), 820 (×2), 873 (×2)."], "on_the_method": {"caveats": ["Stability: no mode is imaginary at the wavevectors that were calculated. Between them the interpolation dips to 17i cm⁻¹ in a few modes, which is probably its own error."]}}, "run_times": {"this_calculation": ["PBEsol single point, 19 runs (16 atoms): from 7 s (48 k-points) to 53 s (128 k-points) on 4 vCPUs, summing to 9.1 min.", "PBEsol single point, 49 runs (32 atoms, 64 k-points): 9 to 47 s each on 16 vCPUs, summing to 14 min.", "PBEsol relaxation (16 atoms, 48 k-points, 6 steps): 41 s on 4 vCPUs (Intel Xeon).", "PBEsol single point with band energies, 3 runs (16 atoms, 48 k-points): from 6 s (bands at 10 k-points) to 28 s (bands at 82 k-points) on 4 vCPUs, summing to 42 s.", "PBEsol DFPT permittivity and Born charges with their ground state, 2 runs (16 atoms): 1.9 min (108 k-points, 864-point k-mesh for the field's response in a reduced basis) and 3.8 min (450 k-points, 2,912-point k-mesh for the field's response in a reduced basis) on 16 vCPUs.", "phonopy, phonon spectrum and thermal properties from given force constants (16 atoms): 11 s on 4 vCPUs (Intel Xeon).", "phonopy, phonon dispersion from given force constants (16 atoms): 1 s on 4 vCPUs (Intel Xeon).", "Together these used 5.9 vCPU-hours."]}}